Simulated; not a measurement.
{"formula": "Sr2Fe2O5", "space_group": "Pbam", "property": "magnetic ground state among collinear orders", "method": {"name": "r²SCAN+U (U = 2.5 eV on Fe)", "program": "dft", "known_error": "On oxides and halides with a U in our tests, it told rightly whether a magnet has a net moment or is an antiferromagnet in 158 of 184, missed measured ordered moments by 0.3 μB on average, and gave an order to 10 of 11 that really have none. Its competing phases and elements may have used any of our builds. Put on one zero, their energies agreed within 0.13 meV per atom in nine of ten, but about one magnetic run in fifty ended in another state."}, "notes": ["The moments are spins alone, and a site's is that within a sphere whose radius is about 0.4 of its atom's shortest bond.", "A label such as O3 counts that element's sites, in the structure's order.", "In our tests on oxides, the gap in r²SCAN with a U missed measured ones by 0.5 eV on average, and was about as often too wide as too narrow."], "caution": "Some of these results are doubtful; see the notes after them.", "values": {"magnetic_order": "antiferromagnetic", "kind_of_order_is_decided_in_this_method": true, "net_moment_μB_per_formula_unit": 0.0, "site_moments_μB": {"Fe": [3.72, -3.72], "O3": [0.08, -0.08]}, "list_of_orders": [{"order": "the ground state's order (spins opposed in all of the Fe–Fe pairs at 3.81 Å, all at 3.86 Å and all at 4.01 Å)", "energy_meV_per_magnetic_atom": -284}, {"order": "spins opposed in all of the Fe–Fe pairs at 3.81 Å, all at 3.86 Å and none at 4.01 Å", "energy_meV_per_magnetic_atom": -238}, {"order": "spins opposed in all of the Fe–Fe pairs at 3.81 Å, half at 3.86 Å and all at 4.01 Å", "energy_meV_per_magnetic_atom": -225}, {"order": "spins opposed in none of the Fe–Fe pairs at 3.81 Å, all at 3.86 Å and all at 4.01 Å", "energy_meV_per_magnetic_atom": -198}, {"order": "parallel spins", "energy_meV_per_magnetic_atom": 0}]}, "structure": {"cell": {"a": 5.613, "b": 11.023, "c": 3.774}, "sites": [["Sr", "4g", 0.2212, 0.1281, 0], ["Fe", "4h", 0.25, 0.8697, 0.5], ["O", "2b", 0, 0, 0.5], ["O", "4g", 0.1891, 0.4018, 0], ["O", "4h", 0.0397, 0.7363, 0.5]], "relaxed_in": "r²SCAN+U (U = 2.5 eV on Fe)", "starting_structure": "a guess, made by putting other elements into another crystal's structure, and relaxing or resizing it with learned potentials"}, "ground_state": {"method": "r²SCAN+U", "program": "dft", "energy_above_hull_meV_per_atom": 9}, "notes_on_the_results": {"notes": ["By their coarse meshes of k-points, the list's energies can be several meV off.", "The crystal lies 9 meV per atom above another structure of this formula, one from the Materials Project in space group Pbcm.", "Spins are opposed in all of the Fe–Fe pairs at 3.77 Å and in all at 3.85 Å. The pairs that O bridges at over 140° are Fe–O–Fe at 3.77 to 4.02 Å (151 to 180°), all opposed.", "This is the lowest state found from 14 collinear starts. The list's distances and energies, per Fe, are from rougher runs with fewer k-points, on the structure relaxed from parallel spins. With the two compared states relaxed and with the full k-points, this state lies 294 meV per Fe below parallel spins. The list leaves out further states, from −185 up."]}}